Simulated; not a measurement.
{"formula": "Sr3Ti2O7", "space_group": "I4/mmm", "property": "relaxed structure and ground state", "method": {"name": "r²SCAN", "program": "dft", "in_general": "The crystal is relaxed with density functional theory in a plane-wave PAW code, using r²SCAN, a meta-GGA functional, with spin. DFT starts from a learned potential's guess (PET-MAD or PET-OMat) where that lies near the starting structure, and from the starting structure too where the guess goes far. A few collinear magnetic orders are tried wherever a moment survives, and the relaxation keeps the starting symmetry unless such an order lowers it. All this is at 0 K, for perfectly ordered crystals, without zero-point energy, spin–orbit coupling, a Hubbard U or long-range dispersion forces."}, "values": {"volume_Å3_per_atom": 12.91, "density_g_per_cm3": 5.05, "formation_energy_eV_per_atom": -3.395, "cohesive_energy_eV_per_atom": 6.28, "band_gap_eV": 2.35, "least_direct_gap_eV": 2.62, "magnetic_order": "none"}, "structure": {"cell": {"a": 3.902, "c": 20.343}, "sites": [["Sr", "2a", 0, 0, 0], ["Sr", "4e", 0, 0, 0.1843], ["Ti", "4e", 0, 0, 0.4024], ["O", "2b", 0, 0, 0.5], ["O", "4e", 0, 0, 0.3064], ["O", "8g", 0, 0.5, 0.0961]], "relaxed_in": "r²SCAN", "starting_structure": "a measured one from the Crystallography Open Database", "before_relaxation": {"space_group": "I4/mmm", "cell": {"a": 3.899, "c": 20.4}, "sites": [["Sr", "2a", 0, 0, 0], ["Sr", "4e", 0, 0, 0.185], ["Ti", "4e", 0, 0, 0.405], ["O", "2b", 0, 0, 0.5], ["O", "4e", 0, 0, 0.31], ["O", "8g", 0, 0.5, 0.095]]}}, "measured": ["Measured at an unlisted temperature: a = 3.899 Å and c = 20.400 Å (Roczniki Chemii 33, 239, 1959; COD 1530317). The relaxed volume is 0.1% smaller. In the measured cell, the relaxed fractional coordinates put every atom within 0.08 Å of its measured place."], "notes_on_the_results": {"notes": ["Relaxed Sr₃Ti₂O₇: space group I4/mmm, 12 atoms in the primitive cell, 12.91 Å³ per atom, 5.05 g/cm³", "Neighbours: Sr1 has 12 O at 2.76 Å [SrO₁₂ cuboctahedron]. Sr2 has 9 O (1 at 2.48, 4 at 2.65 and 4 at 2.77 Å). Ti has 6 O (5 at 1.95 and 1 at 1.98 Å) [TiO₆ octahedron]. O1 has 2 Ti at 1.98 Å (180° apart) and 4 Sr at 2.76 Å. O2 has 1 Ti at 1.95 Å and 5 Sr (1 at 2.48 and 4 at 2.77 Å). O3 has 2 Ti at 1.95 Å (178° apart) and 4 Sr (2 at 2.65 and 2 at 2.76 Å). The shortest Sr–Ti distance is 3.28 Å, Sr–Sr 3.75 Å and Ti–Ti 3.90 Å.", "Formation energy: −3.395 eV per atom, from fcc Sr (space group Fm-3m, ferromagnetic in r²SCAN, unlike the real metal; the moments lower it by about 8 meV per atom), ω-Ti (space group P6/mmm, lower in r²SCAN than its usual form) and O₂ molecules.", "Magnetism: no moments survive from a start with parallel spins.", "Band gap (r²SCAN): 2.35 eV, indirect, from the zone-boundary point k = (0.5, 0.5, 0) to Γ. The least direct gap is 2.62 eV, at Γ. Here k is in the reciprocal axes of the conventional cell."]}, "run_times": {"this_calculation": ["r²SCAN single point, 2 runs (12 atoms): 6 s (64 k-points, spin-polarised) and 7 s (256 k-points) on 4 vCPUs (AMD EPYC).", "r²SCAN relaxation (12 atoms, 64 k-points, 5 steps): 7 s on 4 vCPUs (AMD EPYC).", "r²SCAN single point with band energies, 2 runs (12 atoms, 64 k-points): 6 s (bands at 20 k-points) and 8 s (bands at 56 k-points) on 4 vCPUs (AMD EPYC).", "Together these used 2.3 vCPU-minutes."]}}